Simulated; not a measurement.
{"material": "P6₃/mmc Ti₂AlN(10-10) on R-3m PdCoO₂(01-12)", "family": "joints between two conductors", "design": {"substrate": "PdCoO2", "film": "Ti2AlN", "fit": 1}, "method": "One abrupt interface between two stoichiometric slabs in vacuum, at 0 K, with the film strained to the substrate. Indices are on the axes of each space group's standard setting. Each crystal was relaxed beforehand in r²SCAN+rVV10 in VASP. The learned potential PET-MAD ranked its faces and endings, and with D3 chose the arrangement, and but for magnetic metals and some other magnets set the film's thinning and inner displacements and each slab's far face, which DFT holds as they are. r²SCAN+rVV10 in our DFT code (PAW, 480 eV, dipole correction) relaxed up to 6 Å on each side of the interface, and the same atoms of each slab alone, for up to three pairs of endings. The values are those of the pair with the highest work of separation less the cost of its two cuts, which is the potential's less what the bare slabs gain in DFT.", "check_against_measurements": {"summary": "The works were compared with published values for 30 pairs. The 6 pairs of solid elements, whose values rest on estimated surface energies, were 0.27 J/m² off (root mean square), but the 24 of a metal on a carbide, nitride or boride, mostly measured as liquid drops and then raised by 28% (the median by which the solid metals' calculated surface energies exceed their liquids' measured surface tensions), were 1.3 J/m² too high on average, and their differences hardly beat predicting none (1.15 against 1.26 J/m²). The work functions of 41 faces, nearly all of elements, were 0.31 eV off, and 0.11 eV too low on average. Works between other compounds, and the distance, are unchecked. About a fifth of the library was added after this comparison: most of its magnets, ordered alloys and semimetals, every crystal of over 24 atoms, and those with Pr, Nd or a noble gas.", "properties": {"work of separation": {"bar": "missed, with an error in a change of 1.18 J/m², against a bar of 0.45 and 1.44 for predicting no change", "least_change_taken_as_resolved": "1.45 J/m²"}, "contact potential": {"bar": "missed, with an error in a change of 0.41 eV, against a bar of 0.30 and 0.82 for predicting no change", "least_change_taken_as_resolved": "0.45 eV"}}}, "warnings": ["Nothing tests how far the two crystals would react in time, or whether this interface could be grown. Other faces, endings or oxygen contents can give very different values."], "caution": "Some of these results are doubtful; see the notes after them.", "substrate": {"formula": "PdCoO2", "space_group": "R-3m", "lattice_lengths_A": [2.817, 2.817, 17.74], "face": "(01-12)", "cells_in_the_ending": 1, "outer_planes_before_relaxing": "O, PdCo at 0.5 Å, O at 1.1 Å, O at 2.4 Å", "on_the_relaxed_bare_face": "each element's outermost atom lies at a depth of 0.0 Å for O, 0.5 Å for Co and 0.6 Å for Pd", "bare_work_function_eV": 4.97}, "film": {"formula": "Ti2AlN", "space_group": "P6_3/mmc", "lattice_lengths_A": [2.975, 2.975, 13.605], "face": "(10-10)", "cells_in_the_ending": 1, "outer_planes_before_relaxing": "Al, Ti₂ at 0.9 Å, N₂ at 1.7 Å, Ti₂Al at 2.6 Å", "on_the_relaxed_bare_face": "each element's outermost atom lies at a depth of 0.0 Å for Al, 0.7 Å for Ti and 1.3 Å for N", "note": "The lattice lengths are the unstrained crystal's, and the bare levels the strained film's.", "bare_work_function_eV": 4.0}, "fit": "2 cells of Ti₂AlN(10-10) on 5 of PdCoO₂(01-12), with [1-210] along [01-1-1], in 86.4 Å² and 180 atoms; the film is strained by +3.5% and +3.1% in the plane and −1.2% along its normal", "values": {"work_of_separation_J_per_m2": 2.13, "shortest_distance_across_A": 1.87, "contact_potential_eV": -0.97}, "standard_errors": {}, "definitions": {"work_of_separation_J_per_m2": "The energy to part the interface into two relaxed slabs, with the film still strained.", "shortest_distance_across_A": "The shortest distance between an atom of the substrate and one of the film.", "contact_potential_eV": "The film's work function less the substrate's, on the bare faces that join."}, "search": ["the learned potential PET-MAD, with D3's dispersion, relaxed 32 placings, and has a work of separation of 2.44 J/m² for this one", "PdCoO₂ ends, before relaxing and in one cell of its face, in O, PdCo at 0.5 Å, O at 1.1 Å, O at 2.4 Å", "Ti₂AlN ends, before relaxing and in one cell of its face, in Al, Ti₂ at 0.9 Å, N₂ at 1.7 Å, Ti₂Al at 2.6 Å"], "other_endings": [], "bonding": "shortest distance across 1.87 Å (Ti–O, the film's atom first); contacts within 1.17 times their covalent radii and 0.7 Å of both atoms' shortest: Ti–O 6.9 per nm² at 1.87–2.42 Å, Al–O 1.2 per nm² at 1.95 Å, Al–Pd 1.2 per nm² at 2.40 Å, Al–Co 2.3 per nm² at 2.43 Å, Ti–Pd 2.3 per nm² at 2.56 Å, Ti–Co 4.6 per nm² at 2.64–3.07 Å", "structure": {"cell_A": [[0.0, 6.133, 0.0], [-14.085, 0.0, 0.0], [0.0, 0.0, 38.4]], "symbols": "O Co Pd O O Co Pd O O Co Pd O O Co Pd O O Co Pd O O Co Pd O O Co Pd O O Co Pd O O Co Pd O O Co Pd O O Co Pd O O Co Pd O O Co Pd O O Co Pd O O Co Pd O O Co Pd O O Co Pd O O Co Pd O O Co Pd O O Co Pd O O Co Pd O O Co Pd O O Co Pd O O Co Pd O O Co Pd O Al Ti Ti N N Ti Ti Al Ti Ti Al N N Ti Ti Al Ti Ti Al N N Ti Ti Al Ti Ti Al N N Ti Ti Al Ti Ti Al N N Ti Ti Al Al Ti Ti N N Ti Ti Al Ti Ti Al N N Ti Ti Al Ti Ti Al N N Ti Ti Al Ti Ti Al N N Ti Ti Al Ti Ti Al N N Ti Ti Al", "substrate_atoms": 100, "positions_from_the_learned_potential_A": [[-9.86, 2.37, 7.21], [-11.27, 3.41, 7.75], [-9.86, 0.48, 7.78], [-9.86, 4.63, 8.19], [-11.27, 3.05, 9.55], [-9.86, 4.19, 10.05], [-11.27, 1.12, 10.08], [-11.27, 5.32, 10.59], [-9.86, 3.7, 11.89], [-11.27, 4.84, 12.42], [-9.86, 1.77, 12.42], [-9.85, 5.98, 12.98], [-11.23, 4.37, 14.26], [-9.83, 5.5, 14.84], [-11.18, 2.43, 14.75], [-11.21, 0.51, 15.33], [-9.8, 5.09, 16.77], [-11.22, 0.08, 17.18], [-9.84, 3.18, 17.47], [-9.91, 1.2, 18.1], [-7.04, 2.37, 7.21], [-8.45, 3.41, 7.75], [-7.04, 0.48, 7.78], [-7.04, 4.63, 8.19], [-8.45, 3.05, 9.55], [-7.04, 4.19, 10.05], [-8.45, 1.12, 10.08], [-8.45, 5.32, 10.59], [-7.04, 3.7, 11.89], [-8.45, 4.84, 12.42], [-7.04, 1.77, 12.42], [-7.05, 5.98, 12.98], [-8.45, 4.36, 14.28], [-7.08, 5.5, 14.84], [-8.45, 2.44, 14.87], [-8.45, 0.53, 15.45], [-7.1, 5.09, 16.77], [-8.45, 0.09, 17.38], [-7.06, 3.18, 17.47], [-6.99, 1.2, 18.1], [-4.23, 2.37, 7.21], [-5.63, 3.41, 7.75], [-4.22, 0.48, 7.78], [-4.22, 4.63, 8.19], [-5.63, 3.05, 9.55], [-4.23, 4.19, 10.05], [-5.63, 1.12, 10.08], [-5.63, 5.32, 10.59], [-4.22, 3.7, 11.89], [-5.63, 4.84, 12.42], [-4.23, 1.77, 12.42], [-4.24, 5.98, 12.95], [-5.67, 4.37, 14.26], [-4.26, 5.52, 14.76], [-5.72, 2.43, 14.75], [-5.69, 0.51, 15.33], [-4.27, 5.03, 16.67], [-5.68, 0.07, 17.18], [-4.25, 3.05, 16.83], [-4.22, 1.17, 17.38], [-1.41, 2.37, 7.21], [-2.82, 3.41, 7.75], [-1.41, 0.48, 7.78], [-1.41, 4.63, 8.19], [-2.82, 3.05, 9.55], [-1.41, 4.19, 10.05], [-2.82, 1.12, 10.08], [-2.82, 5.32, 10.59], [-1.41, 3.7, 11.89], [-2.82, 4.84, 12.42], [-1.41, 1.77, 12.42], [-1.41, 5.98, 12.91], [-2.84, 4.37, 14.23], [-1.41, 5.51, 14.71], [-2.81, 2.43, 14.67], [-2.82, 0.52, 15.18], [-1.41, 5.01, 16.53], [-2.8, 0.01, 17.06], [-1.41, 3.07, 17.05], [-1.41, 1.11, 17.66], [-12.68, 2.37, 7.21], [-14.08, 3.41, 7.75], [-12.67, 0.48, 7.78], [-12.67, 4.63, 8.19], [-14.08, 3.05, 9.55], [-12.68, 4.19, 10.05], [-14.08, 1.12, 10.08], [-14.08, 5.32, 10.59], [-12.68, 3.7, 11.89], [0.0, 4.84, 12.42], [-12.68, 1.77, 12.42], [-12.67, 5.98, 12.95], [-14.06, 4.37, 14.23], [-12.65, 5.52, 14.76], [-0.01, 2.43, 14.67], [-0.0, 0.52, 15.18], [-12.63, 5.03, 16.67], [-0.01, 0.01, 17.06], [-12.65, 3.05, 16.83], [-12.68, 1.17, 17.38], [-8.45, 6.11, 31.19], [-10.73, 4.58, 30.51], [-6.17, 4.58, 30.51], [-4.96, 6.11, 29.93], [-11.93, 6.11, 29.94], [-13.05, 4.58, 29.06], [-3.85, 4.58, 29.06], [-8.44, 4.58, 28.85], [-10.76, 3.05, 28.13], [-6.14, 3.04, 28.13], [-1.4, 3.06, 28.23], [-4.92, 4.58, 27.33], [-11.98, 4.58, 27.33], [-13.15, 6.11, 26.49], [-3.75, 6.11, 26.49], [-8.45, 6.11, 26.42], [-10.79, 4.59, 25.64], [-6.1, 4.56, 25.64], [-1.4, 4.59, 25.65], [-4.93, 6.12, 24.8], [-11.97, 6.11, 24.8], [-13.18, 4.58, 23.91], [-3.72, 4.59, 23.91], [-8.45, 4.58, 23.87], [-10.81, 3.01, 23.06], [-6.08, 3.01, 23.07], [-1.4, 2.96, 23.43], [-5.0, 4.58, 22.22], [-11.89, 4.58, 22.22], [-13.1, 0.0, 21.43], [-3.8, 0.0, 21.44], [-8.45, 6.04, 21.3], [-10.87, 4.52, 20.47], [-6.02, 4.52, 20.47], [-1.41, 4.68, 21.53], [-4.92, 3.0, 19.72], [-11.97, 3.01, 19.73], [-13.04, 4.59, 18.79], [-3.85, 4.58, 18.79], [-1.4, 3.32, 19.41], [-8.45, 3.04, 31.19], [-10.73, 1.51, 30.51], [-6.17, 1.51, 30.51], [-4.96, 3.05, 29.93], [-11.93, 3.05, 29.94], [-13.05, 1.51, 29.06], [-3.85, 1.51, 29.06], [-8.44, 1.51, 28.85], [-10.76, 6.11, 28.13], [-6.14, 6.11, 28.13], [-1.4, 6.12, 28.23], [-4.92, 1.51, 27.33], [-11.98, 1.51, 27.33], [-13.15, 3.04, 26.49], [-3.75, 3.05, 26.49], [-8.45, 3.05, 26.42], [-10.79, 1.53, 25.64], [-6.1, 1.49, 25.64], [-1.4, 1.52, 25.65], [-4.93, 3.05, 24.8], [-11.97, 3.04, 24.8], [-13.14, 1.51, 23.98], [-3.75, 1.52, 23.98], [-8.45, 1.52, 23.86], [-10.8, 0.0, 23.07], [-6.09, 0.0, 23.07], [-1.41, 0.1, 23.48], [-4.94, 1.51, 22.26], [-11.95, 1.51, 22.26], [-13.16, 3.04, 21.47], [-3.73, 3.04, 21.46], [-8.44, 3.07, 21.24], [-10.59, 1.48, 19.92], [-6.3, 1.47, 19.91], [-1.4, 1.45, 21.16], [-4.94, 6.08, 19.66], [-11.95, 6.08, 19.65], [-13.27, 1.58, 19.11], [-3.62, 1.57, 19.11], [-1.4, 5.96, 19.13]], "relaxed_positions_A": [[-9.86, 2.37, 7.21], [-11.27, 3.41, 7.75], [-9.86, 0.48, 7.78], [-9.86, 4.63, 8.19], [-11.27, 3.05, 9.55], [-9.86, 4.19, 10.05], [-11.27, 1.12, 10.08], [-11.27, 5.32, 10.59], [-9.86, 3.7, 11.89], [-11.27, 4.84, 12.42], [-9.86, 1.77, 12.42], [-9.85, 5.98, 12.98], [-11.23, 4.36, 14.25], [-9.83, 5.51, 14.84], [-11.19, 2.43, 14.75], [-11.22, 0.51, 15.34], [-9.81, 5.07, 16.75], [-11.23, 0.07, 17.18], [-9.83, 3.16, 17.39], [-9.91, 1.2, 18.05], [-7.04, 2.37, 7.21], [-8.45, 3.41, 7.75], [-7.04, 0.48, 7.78], [-7.04, 4.63, 8.19], [-8.45, 3.05, 9.55], [-7.04, 4.19, 10.05], [-8.45, 1.12, 10.08], [-8.45, 5.32, 10.59], [-7.04, 3.7, 11.89], [-8.45, 4.84, 12.42], [-7.04, 1.77, 12.42], [-7.05, 5.98, 12.98], [-8.45, 4.36, 14.28], [-7.07, 5.51, 14.84], [-8.45, 2.44, 14.85], [-8.45, 0.54, 15.43], [-7.09, 5.07, 16.75], [-8.45, 0.07, 17.36], [-7.07, 3.16, 17.39], [-6.99, 1.2, 18.05], [-4.23, 2.37, 7.21], [-5.63, 3.41, 7.75], [-4.22, 0.48, 7.78], [-4.22, 4.63, 8.19], [-5.63, 3.05, 9.55], [-4.23, 4.19, 10.05], [-5.63, 1.12, 10.08], [-5.63, 5.32, 10.59], [-4.22, 3.7, 11.89], [-5.63, 4.84, 12.42], [-4.23, 1.77, 12.42], [-4.24, 5.98, 12.94], [-5.67, 4.36, 14.25], [-4.25, 5.52, 14.75], [-5.71, 2.43, 14.75], [-5.69, 0.51, 15.34], [-4.27, 5.04, 16.63], [-5.67, 0.07, 17.18], [-4.26, 3.08, 16.89], [-4.22, 1.19, 17.4], [-1.41, 2.37, 7.21], [-2.82, 3.41, 7.75], [-1.41, 0.48, 7.78], [-1.41, 4.63, 8.19], [-2.82, 3.05, 9.55], [-1.41, 4.19, 10.05], [-2.82, 1.12, 10.08], [-2.82, 5.32, 10.59], [-1.41, 3.7, 11.89], [-2.82, 4.84, 12.42], [-1.41, 1.77, 12.42], [-1.41, 5.98, 12.91], [-2.84, 4.37, 14.22], [-1.41, 5.51, 14.71], [-2.83, 2.43, 14.66], [-2.83, 0.52, 15.17], [-1.41, 5.02, 16.52], [-2.82, 0.01, 17.07], [-1.41, 3.07, 16.96], [-1.41, 1.13, 17.55], [-12.68, 2.37, 7.21], [-14.08, 3.41, 7.75], [-12.67, 0.48, 7.78], [-12.67, 4.63, 8.19], [-14.08, 3.05, 9.55], [-12.68, 4.19, 10.05], [-14.08, 1.12, 10.08], [-14.08, 5.32, 10.59], [-12.68, 3.7, 11.89], [0.0, 4.84, 12.42], [-12.68, 1.77, 12.42], [-12.67, 5.98, 12.94], [-14.06, 4.37, 14.22], [-12.65, 5.52, 14.75], [0.01, 2.43, 14.66], [0.01, 0.52, 15.17], [-12.63, 5.04, 16.63], [0.0, 0.01, 17.07], [-12.65, 3.08, 16.89], [-12.68, 1.19, 17.4], [-8.45, 6.08, 31.23], [-10.73, 4.54, 30.54], [-6.17, 4.54, 30.54], [-4.96, 6.08, 29.97], [-11.93, 6.08, 29.97], [-13.05, 4.55, 29.09], [-3.85, 4.54, 29.09], [-8.45, 4.54, 28.88], [-10.76, 3.01, 28.16], [-6.14, 3.01, 28.16], [-1.4, 3.02, 28.26], [-4.92, 4.54, 27.36], [-11.98, 4.55, 27.36], [-13.15, 6.07, 26.52], [-3.75, 6.08, 26.52], [-8.45, 6.08, 26.45], [-10.79, 4.56, 25.67], [-6.1, 4.53, 25.67], [-1.4, 4.55, 25.68], [-4.93, 6.09, 24.83], [-11.97, 6.08, 24.83], [-13.16, 4.55, 23.96], [-3.74, 4.56, 23.96], [-8.45, 4.54, 23.88], [-10.8, 2.97, 23.1], [-6.09, 2.97, 23.1], [-1.4, 2.97, 23.39], [-4.99, 4.54, 22.26], [-11.9, 4.54, 22.26], [-13.09, -0.04, 21.48], [-3.8, -0.04, 21.48], [-8.45, 6.06, 21.33], [-10.84, 4.48, 20.52], [-6.05, 4.48, 20.52], [-1.41, 4.67, 21.38], [-4.95, 2.98, 19.77], [-11.94, 2.98, 19.76], [-13.12, 4.54, 18.94], [-3.78, 4.54, 18.94], [-1.41, 3.19, 19.36], [-8.45, 3.01, 31.23], [-10.73, 1.48, 30.54], [-6.17, 1.48, 30.54], [-4.96, 3.01, 29.97], [-11.93, 3.01, 29.97], [-13.05, 1.48, 29.09], [-3.85, 1.48, 29.09], [-8.45, 1.48, 28.88], [-10.76, 6.08, 28.16], [-6.14, 6.07, 28.16], [-1.4, 6.09, 28.26], [-4.92, 1.48, 27.36], [-11.98, 1.48, 27.36], [-13.15, 3.01, 26.52], [-3.75, 3.01, 26.52], [-8.45, 3.01, 26.45], [-10.79, 1.49, 25.67], [-6.1, 1.46, 25.67], [-1.4, 1.49, 25.68], [-4.93, 3.02, 24.83], [-11.97, 3.01, 24.83], [-13.15, 1.48, 24.02], [-3.74, 1.49, 24.02], [-8.45, 1.48, 23.91], [-10.8, -0.03, 23.09], [-6.1, -0.03, 23.09], [-1.4, 0.02, 23.46], [-4.94, 1.48, 22.3], [-11.96, 1.48, 22.3], [-13.16, 3.01, 21.49], [-3.73, 3.01, 21.49], [-8.45, 2.95, 21.34], [-10.55, 1.43, 19.89], [-6.34, 1.43, 19.89], [-1.4, 1.38, 21.15], [-5.0, 6.01, 19.66], [-11.9, 6.01, 19.65], [-13.23, 1.5, 19.16], [-3.67, 1.5, 19.16], [-1.41, 5.99, 19.04]], "largest_force_eV_per_A": 0.062}, "notes_on_the_results": {"warnings": ["The joined cell has rearranged, moving an atom of Al in Ti₂AlN by 1.3 Å, and another search could end elsewhere."]}, "run_times": ["structure search with the learned potential PET-MAD and D3 (180 atoms): 300 s on 16 vCPUs (AMD EPYC).", "r²SCAN+rVV10 relaxation of a slab in our DFT code, 3 runs (80 to 180 atoms): 115 to 705 s each on 16 vCPUs (AMD EPYC, Intel Xeon).", "r²SCAN+rVV10 single point of a slab in our DFT code, 3 runs (80 to 180 atoms): 30 to 546 s each on 16 vCPUs (AMD EPYC)."]}